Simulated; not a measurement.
{"formula": "Ti3Mo3B4", "space_group": "Amm2", "property": "Bader charges", "method": {"name": "r²SCAN, with Bader's analysis of the density", "program": "our DFT code", "known_error": "In our tests on over 100 crystals, our DFT code's and VASP's mean charges of an element differed by 0.01 e in the median, and by about 0.3 e at most, in perchlorates, where our DFT code's match a calculation with all the electrons."}, "notes": ["Sites are numbered by element in the order of the structure's list, and are given only where an element's atoms differ by 0.05 e or more.", "A Bader charge is not an oxidation state: in a salt it's usually smaller, and in an alloy it also counts how the atoms share the space.", "Our own script averages the atoms' charges, and gives any maximum of the density on a bond between two like atoms of a non-metal or metalloid to those atoms.", "Electrons between the atoms, as in an electride, count as an atom's unless the density has a maximum there."], "structure": {"cell": {"a": 3.154, "b": 8.426, "c": 8.498}, "sites": [["Ti", "2a", 0, 0, 0], ["Ti", "4e", 0.5, 0.2498, 0.076], ["Mo", "2a", 0, 0, 0.6462], ["Mo", "4d", 0, 0.1767, 0.3261], ["B", "2b", 0.5, 0, 0.2169], ["B", "2b", 0.5, 0, 0.4339], ["B", "4e", 0.5, 0.1083, 0.8248]], "relaxed_in": "r²SCAN", "starting_structure": "a calculated one from the Materials Project"}, "values": {"mean_charges_e": {"Ti": 1.25, "Mo": 0.3, "B": -1.16}, "charges_of_unlike_sites_e": {"Ti1": 1.3, "Ti2": 1.23, "Mo1": 0.37, "Mo2": 0.26, "B1": -1.2, "B2": -1.06, "B3": -1.2}, "mean_basin_volumes_Å3": {"Ti": 9.3, "Mo": 14.6, "B": 10.3}}, "ground_state": {"method": "r²SCAN", "program": "our DFT code", "energy_above_hull_meV_per_atom": 17, "magnetic_order": "none"}, "run_times": {"this_property": ["Our DFT code, r²SCAN single point with Bader charges (10 atoms, 800 k-points): 52 s on 4 vCPUs (AMD EPYC)."]}}